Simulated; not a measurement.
{"formula": "HfTiSn", "space_group": "P6_3/mmc", "property": "plasma frequency and Fermi velocity", "method": {"name": "r²SCAN", "program": "The DFT code and BoltzTraP2 26.3.1", "known_error": "In our tests on 28 metals, its plasma frequencies missed the measured ones by 13% in the median and were mostly too high, most of all in the magnets Fe and FeSn, at 1.7 and 2.6 times the measured."}, "notes": ["BoltzTraP2 interpolated the bands from 6233 irreducible k-points. The sums over the Fermi surface are at 300 K, without spin–orbit coupling. The plasma frequency is Drude's, unscreened. All electrons are taken to have one mean free path λ, which isn't calculated. Correlations that make electrons heavier are left out.", "These are the figures of the magnetic order that is given, and can change much with that order."], "caution": "Some of these results are doubtful; see the notes after them.", "values": {"plasma_frequency_eV": 1.27, "rms_fermi_velocity_1e5_m_per_s": 2.9, "resistivity_times_mean_free_path_1e-16_ohm_m2": 97.4, "lowest_plasma_frequency_eV": 1.0, "highest_plasma_frequency_eV": 1.7, "resistivity_times_mean_free_path_along_best_axis_1e-16_ohm_m2": 58.4, "resistivity_times_mean_free_path_along_worst_axis_1e-16_ohm_m2": 146}, "structure": {"cell": {"a": 4.827, "c": 5.838}, "sites": [["Hf", "2a", 0, 0, 0], ["Ti", "2c", "1/3", "2/3", 0.25], ["Sn", "2d", "1/3", "2/3", 0.75]], "relaxed_in": "r²SCAN", "starting_structure": "a calculated one from the Alexandria database"}, "ground_state": {"method": "r²SCAN", "program": "dft", "energy_above_hull_meV_per_atom": 52, "magnetic_order": "antiferromagnetic", "kind_of_order_is_decided_in_this_method": false}, "notes_on_the_results": {"notes": ["The plasma frequency is 1.00 eV in the ab plane and 1.70 along c, with a root mean square of 1.27. On their own k-mesh, these sums have 0.14 states per eV and atom at the Fermi level.", "The resistivity times λ is 146 × 10⁻¹⁶ Ω m² in the ab plane and 58.4 along c, with a harmonic mean of 97.4.", "In this method it has few carriers, whose number rests on a slight overlap of the bands, so these figures are only rough.", "The remaining notes are on the crystal's structure and ground state.", "The magnetic order is undecided, since the lowest states are too close to rank with confidence. Only some starts reach its moments, and DFT often gives such a metal moments that the real one lacks, so this one's may not be real."]}, "run_times": {"this_property": ["r²SCAN single point with band energies (6 atoms, 900 k-points, bands at 70 k-points, spin-polarised): 37 s on 4 vCPUs (AMD EPYC).", "r²SCAN single point with band energies, 15 runs (6 atoms, 900 k-points, spin-polarised): from 15 s (bands at 144 k-points) to 58 s (bands at 1,246 k-points) on 16 vCPUs (AMD EPYC), summing to 8.9 min.", "BoltzTraP2, band interpolation and Boltzmann transport, 5 runs (6 atoms, 10 bands): from 4 s (70 irreducible k-points) to 44 s (2,240 irreducible k-points) on 4 vCPUs (Intel Xeon), summing to 68 s.", "BoltzTraP2, band interpolation and Boltzmann transport (6 atoms, 10 bands, 6,233 irreducible k-points): 4.1 min on 32 vCPUs (AMD EPYC).", "Together these used 4.7 vCPU-hours."]}}